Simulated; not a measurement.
{"formula": "MgTe", "space_group": "P6_3/mmc", "property": "point defect", "of": {"defect": "Co on Mg's site"}, "method": {"name": "HSE06 supercell at one k-point, with the atoms held where r²SCAN+rVV10 left them after a search in PBEsol, and corrected for its size", "program": "VASP 6.6.1, with our DFT code for the band gap and the permittivities, and pydefect 0.10.1 for the correction", "known_error": "Twelve levels of V to Ni in five semiconductors, none an oxide or halide, lay 0.2 eV too near the valence band on average and up to 0.75."}, "notes": ["Charges from +3 to −1 were calculated, in a supercell of 48 atoms whose images lie 10.8 Å apart. There, at one mean-value k-point, away from Γ, VASP relaxed 22 defect structures with PBEsol, and then, with r²SCAN+rVV10, the best at each charge that the defect held. A relaxation stops, often at its first step in the second functional, once it is predicted to gain under 4 meV more in the first or 8 meV in the second, and that gain is counted. One that runs out of steps may have up to 50 meV left. The size correction (after Kumagai and Oba) uses a static permittivity of 16.5 to 19.9 by axis.", "Where Co has a partly filled d or f shell, its levels are less sure, since its structures and spins are r²SCAN's, and a hybrid too can misplace such a shell.", "Only the nearest neighbours are listed, so longer bonds may be left out.", "The remaining notes are on the crystal's structure and ground state.", "The gap in r²SCAN+rVV10 is typically 20 to 30% too narrow, by our tests.", "With spin–orbit coupling a gap in r²SCAN+rVV10 is usually too narrow, so it needn't be nearer the real one than the gap without."], "caution": "The crystal's structure or ground state is in some doubt; see the notes after the results.", "structure": {"cell": {"a": 4.191, "c": 6.839}, "sites": [["Mg", "2a", 0, 0, 0], ["Te", "2c", "1/3", "2/3", 0.25]], "relaxed_in": "r²SCAN+rVV10", "starting_structure": "a calculated one from the Open Quantum Materials Database"}, "values": {"host_band_gap_eV": 1.51, "stable_charges": [0, -1], "transition_levels": [{"charges": "0/-1", "above_valence_band_eV": 1.16, "below_conduction_band_eV": 0.35}]}, "ground_state": {"method": "r²SCAN+rVV10", "program": "our DFT code", "energy_above_hull_meV_per_atom": 23, "magnetic_order": "none"}, "notes_on_the_results": {"notes": ["VASP then ran HSE06 on three of the defect's structures and on the perfect cell, with the atoms held. Those are the states that were stable in r²SCAN or might become so, and the hybrid hasn't tested any other charge. The valence-band top is the perfect cell's highest level, moved by r²SCAN's step from its k-point to the true top, and the gap of 1.5 eV is HSE06's by our DFT code. These values leave out spin–orbit coupling, which narrows the ground state's gap by 0.25 eV.", "As the Fermi level rises through the gap, the defect's charge goes from 0 to −1. (0/−1) lies 1.16 eV above the valence-band top and 0.35 eV below the conduction-band bottom. No positive state was found to be stable in the gap.", "Counting from the valence-band top, the study from r²SCAN+rVV10's energies, in the same gap, has (+1/0) at 0.01 eV; (0/−1) at 1.09 eV.", "At a charge of 0, with three unpaired electrons and 93% of the atoms' spin on one Co, it has 6 Te at 2.91 Å and 2 Mg at 3.38 Å, where Mg had 6 Te at 2.96 Å and 2 Mg at 3.42 Å. At a charge of −1, with two unpaired electrons and 98% of the atoms' spin on one Co, it has 6 Te at 2.91 to 2.94 Å and 2 Mg at 3.28 Å, where Mg had 6 Te at 2.96 Å and 2 Mg at 3.42 Å.", "The remaining notes are on the crystal's structure and ground state.", "The crystal lies 23 meV per atom above another structure of this formula, a measured one (COD 1538744) in space group P6_3mc."]}, "run_times": {"this_property": ["Our DFT code, r²SCAN single point, 2 runs (4 atoms): 4 s (144 k-points) and 6 s (486 k-points) on 4 vCPUs (AMD EPYC).", "Our DFT code, r²SCAN single point with band energies, 3 runs (4 atoms): from 3 s (144 k-points, bands at 21 k-points) to 7 s (144 k-points, bands at 65 k-points) on 4 vCPUs (AMD EPYC), summing to 15 s.", "Our DFT code, HSE06 single point with band energies (4 atoms, 196 k-points, bands at 2 k-points): 23 s on 16 vCPUs (AMD EPYC).", "Our DFT code, r²SCAN DFPT Γ-point phonons, permittivity and Born charges with their ground state (4 atoms, 196 k-points, 600-point k-mesh for the density and further k-points of its own for the field's response): 49 s on 4 vCPUs (AMD EPYC).", "pydefect, finite-size charge corrections, 28 runs: 2 to 3 s each on 4 vCPUs, summing to 61 s.", "Its runs, timed or not, include those on the perfect crystal, and the semilocal search for the defect's structures."]}}